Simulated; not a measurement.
{"formula": "NbP2O7", "space_group": "Pca2_1", "property": "band gap", "method": {"name": "HSE06, without phonons or spin–orbit coupling", "program": "dft", "known_error": "In our one test on a magnet of a 4d or 5d metal HSE06's gap was about 2 eV wider than the measured one, and in 44 magnetic insulators of 3d metals it missed by 0.7 eV on average."}, "notes": ["The least direct gap is taken within one spin.", "An atomic sphere holds only a third to three quarters of a 4d or 5d ion's spin.", "Coordinates of k are in the reciprocal axes of the conventional cell.", "The remaining notes are on the crystal's structure and ground state.", "r²SCAN can choose the wrong magnetic order, or give one to a crystal that really has none."], "caution": "Some of these results are doubtful; see the notes after them.", "structure": {"cell": {"a": 8.377, "b": 8.246, "c": 8.412}, "sites": [["Nb", "4a", 0.0078, 0.2471, 0], ["P", "4a", 0.0993, 0.3609, 0.3898], ["P", "4a", 0.1147, 0.8531, 0.1071], ["O", "4a", 0.0344, 0.7386, 0.9792], ["O", "4a", 0.0419, 0.8242, 0.2675], ["O", "4a", 0.0656, 0.3428, 0.2155], ["O", "4a", 0.0753, 0.5368, 0.4411], ["O", "4a", 0.0801, 0.0265, 0.0518], ["O", "4a", 0.2102, 0.815, 0.5976], ["O", "4a", 0.2392, 0.2988, 0.9359]], "relaxed_in": "r²SCAN", "starting_structure": "a calculated one from the Materials Project"}, "values": {"band_gap_eV": 1.77, "gap_type": "indirect", "valence_top_at": "zone-boundary point k = (0, 0.5, 0)", "conduction_bottom_at": "Γ", "least_direct_gap_eV": 1.82, "least_direct_gap_at": "Γ", "sizes_of_the_largest_moments_within_atomic_spheres_μB": {"Nb": 0.48}}, "ground_state": {"method": "r²SCAN", "program": "dft", "energy_above_hull_meV_per_atom": 31, "band_gap_eV": 0.41, "magnetic_order": "ferromagnetic", "kind_of_order_is_decided_in_this_method": false}, "notes_on_the_results": {"notes": ["Both edges belong to the majority spin.", "HSE06 can hold up moments and open a false gap in a compound of a 4d or 5d metal that is really a metal, as many ruthenates and molybdates are.", "The remaining notes are on the crystal's structure and ground state.", "The crystal's relaxation began in space group Pa-3 with 40 atoms in the primitive cell, and didn't keep that symmetry.", "Another structure of this formula, one built by analogy with a form of VP₂O₇, in space group P2_1, lies 15 meV per atom below the crystal.", "The magnetic order is undecided, since an order that lay near or below parallel spins in rougher runs has no final run on this structure."]}, "run_times": {"this_property": ["HSE06 single point with band energies (40 atoms, 3×3×3 k-mesh, bands at 7 k-points, spin-polarised): 1.8 min on 32 vCPUs (AMD EPYC)."]}}